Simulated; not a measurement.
{"formula": "Y3ScRh8", "space_group": "R3m", "property": "Bader charges", "method": {"name": "r²SCAN, with Bader's analysis of the density", "program": "our DFT code", "known_error": "In our tests on over 100 crystals, our DFT code's and VASP's mean charges of an element differed by 0.01 e in the median, and by about 0.3 e at most, in perchlorates, where our DFT code's match a calculation with all the electrons."}, "notes": ["A Bader charge is not an oxidation state: in a salt it's usually smaller, and in an alloy it also counts how the atoms share the space.", "Our own script averages the atoms' charges, and gives any maximum of the density on a bond between two like atoms of a non-metal or metalloid to those atoms.", "Electrons between the atoms, as in an electride, count as an atom's unless the density has a maximum there."], "values": {"mean_charges_e": {"Y": 1.66, "Sc": 1.6, "Rh": -0.82}, "mean_basin_volumes_Å3": {"Y": 14.5, "Sc": 11.4, "Rh": 19.0}}, "structure": {"cell": {"a": 5.267, "c": 25.818}, "sites": [["Y", "3a", 0, 0, 0], ["Y", "3a", 0, 0, 0.126], ["Y", "3a", 0, 0, 0.5036], ["Sc", "3a", 0, 0, 0.6277], ["Rh", "3a", 0, 0, 0.3139], ["Rh", "3a", 0, 0, 0.814], ["Rh", "9b", 0.1672, 0.8328, 0.3963], ["Rh", "9b", 0.1666, 0.8334, 0.8984]], "relaxed_in": "r²SCAN", "starting_structure": "a calculated one from the Alexandria database"}, "ground_state": {"method": "r²SCAN", "program": "our DFT code", "energy_above_hull_meV_per_atom": 19, "magnetic_order": "none"}, "run_times": {"this_property": ["Our DFT code, r²SCAN single point with Bader charges (12 atoms, 500 k-points): 92 s on 4 vCPUs (Intel Xeon)."]}}